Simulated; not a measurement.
{"formula": "GdHoO2Se", "space_group": "P3m1", "property": "relaxed structure and formation energy", "method": {"name": "r²SCAN", "program": "our DFT code", "known_error": "On compounds of trivalent lanthanides with 4f in the core in our tests, it missed measured volumes by 1.5% and five formation enthalpies by 0.1 eV per atom on average. Its competing phases and elements may have used any of our builds. Put on one zero, their energies agreed within 0.13 meV per atom in nine of ten, but about one magnetic run in fifty ended in another state."}, "notes": ["A learned potential took the relaxation's first steps, and DFT finished it. No distortion of lower symmetry was looked for, except any that an order of spins or orbitals brings, so the crystal may be unstable against one.", "The hull is built from a list of measured and predicted phases of these elements, in the same method. Most of those were relaxed by a learned potential and then loosely by DFT, which in a few left the potential's cell as it was.", "A label such as O1 counts that element's sites, in the structure's order.", "Our list of phases has no other structure of this formula, so none was compared.", "Ho is calculated as trivalent, with its 4f electrons held in the core, so their moment and levels are left out. Its PAW file is pslibrary's, regenerated with an added f projector that was set by agreement with VASP.", "Holding 4f in the core leaves false steps in formation energy from one lanthanide to the next. In our tests against measurement, and relative to La₂O₃, the sesquioxides in plain r²SCAN are bound too weakly by 0.4 eV for each Pr, 0.25 for Nd and 0.1 for Sm, and too strongly by up to 0.1 for Tb to Er and 0.2 for Tm. Gd's and Lu's, with 4f in the valence, are 0.15 and 0.2 too weak on that scale. The steps are smaller in alloys. The energy above the hull mostly cancels these steps. A frozen 4f shell overstates the lanthanides' contraction. In our r²SCAN tests against measured cells, insulators' volumes were typically 2% too large with Pr or Nd and 1 to 2% too small with Dy to Tm, against 0.5% too large with Y, La or Lu.", "Its gap is called direct or indirect in the zone of the magnetic cell, which is 4 times as large as the crystal's primitive cell and folds its bands.", "The gap in r²SCAN is usually too narrow, but the 4f levels that are left out, above all Pr's and Tb's, can really lie inside a wide gap, and make the real one narrower still.", "r²SCAN can choose the wrong magnetic order, or give one to a crystal that really has none."], "structure": {"cell": {"a": 3.846, "c": 6.816}, "sites": [["Gd", "1a", 0, 0, 0], ["Ho", "1b", "1/3", "2/3", 0.4187], ["O", "1a", 0, 0, 0.3393], ["O", "1b", "1/3", "2/3", 0.0892], ["Se", "1c", "2/3", "1/3", 0.7061]], "relaxed_in": "r²SCAN", "before_relaxation": {"source": "a calculated one from the Open Quantum Materials Database", "space_group": "P3m1", "cell": {"a": 3.835, "c": 6.779}, "sites": [["Gd", "1a", 0, 0, 0], ["Ho", "1b", "1/3", "2/3", 0.4204], ["O", "1a", 0, 0, 0.3402], ["O", "1b", "1/3", "2/3", 0.0875], ["Se", "1c", "2/3", "1/3", 0.7076]]}}, "values": {"formation_energy_eV_per_atom": -3.401, "energy_above_hull_meV_per_atom": 4, "band_gap_eV": 2.52, "gap_is_direct": false, "least_direct_gap_eV": 2.62, "density_g_per_cm3": 8.24, "volume_Å3_per_atom": 17.46, "magnetic_order_without_the_4f_moments_of_Ho": "antiferromagnetic", "kind_of_order_is_decided_in_this_method": true, "net_moment_without_the_4f_moments_of_Ho_μB_per_formula_unit": 0.0, "dimensions_of_bonding": 3, "is_polar": true, "nearest_neighbours_Å": {"Ho–O": 2.25, "Gd–O": 2.3, "Ho–Se": 2.96}, "neighbours": {"Gd": "4 O (3 at 2.30 and 1 at 2.31 Å) and 3 Se at 2.99 Å", "Ho": "4 O (1 at 2.25 and 3 at 2.29 Å) and 3 Se at 2.96 Å", "O1": "3 Ho at 2.29 Å and 1 Gd at 2.31 Å", "O2": "1 Ho at 2.25 Å and 3 Gd at 2.30 Å", "Se": "3 Ho at 2.96 Å and 3 Gd at 2.99 Å"}, "shortest_distances_of_other_pairs_Å": {"Gd–Ho": 3.62, "Gd–Gd": 3.85, "Ho–Ho": 3.85}, "lowest_mixture_of_other_formulas": [{"formula": "Gd2O2Se", "space_group": "P-3m1", "share_of_atoms": 0.5, "formation_energy_eV_per_atom": -3.336, "structure_is_from": "the Materials Project"}, {"formula": "Ho2O2Se", "space_group": "P-3m1", "share_of_atoms": 0.5, "formation_energy_eV_per_atom": -3.475, "structure_is_from": "the Materials Project"}], "energy_above_that_mixture_meV_per_atom": 4}, "notes_on_the_results": {"notes": ["Through its 4 O and 3 Se, Gd shares edges with 6 Gd and 6 Ho, and corners with 3 Ho. Through its 4 O and 3 Se, Ho shares edges with 6 Gd and 6 Ho, and corners with 3 Gd.", "The formation energy is relative to ferromagnetic hcp Gd, hcp Ho (taken without spin, though weak 5d moments would lower that metal by about 20 meV per atom in r²SCAN with 4f frozen), O₂ molecules and trigonal Se."]}, "run_times": {"relaxation_and_ground_state": ["The learned potential PET-OMat, first guess at the structure, which DFT may not use (5 atoms): 8 s on 4 vCPUs (Intel Xeon).", "Our DFT code, r²SCAN single point, 7 runs (spin-polarised): from 10 s (5 atoms, 144 k-points) to 26 s (5 atoms, 576 k-points) on 4 vCPUs (Intel Xeon), summing to 1.9 min.", "Our DFT code, r²SCAN single point, 4 runs (spin-polarised): from 16 s (20 atoms, 48 k-points, light settings) to 71 s (20 atoms, 144 k-points) on 16 vCPUs (Intel Xeon), summing to 2.0 min.", "Our DFT code, r²SCAN relaxation (5 atoms, 144 k-points, spin-polarised, 6 steps): 20 s on 4 vCPUs (Intel Xeon).", "Our DFT code, r²SCAN single point with band energies, 2 runs (20 atoms, 144 k-points, spin-polarised): 80 s (bands at 29 k-points) and 3.4 min (bands at 74 k-points) on 16 vCPUs (Intel Xeon).", "Together these used 1.9 vCPU-hours."]}}